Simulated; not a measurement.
{"formula": "IrPtB", "space_group": "P2_1/m", "property": "orbital make-up of the electronic states", "method": {"name": "r²SCAN, with Löwdin's projections of the states", "program": "our DFT code", "known_error": "In our tests on 61 crystals, our DFT code and VASP agreed within 0.05 eV on a centre and 1 point on a share nine times in ten, but another choice of orbitals often changes a share by 10 to 60% of itself, and typically moves a centre by 0.1 eV, or by 0.3 for an early metal's d and 0.7 for a metal's p."}, "notes": ["Our DFT code projects the states on free atoms' orbitals, made orthogonal by Löwdin's method, and our own script averages over energy, so counts and shares are approximate.", "A shell's centre is the mean energy of the middle 80% of its filled states, over all its element's atoms, and its marks are the means around their 10% and 90% points. Its count includes its share of the bonds, so a formally empty shell has one too.", "Energies are from the Fermi level, and states are counted down to −12 eV, or −17 for B 2p. A shell may have gaps between its marks, so its centre is a mean and needn't be a level. Weight in a distant band can pull a mark far out, and the centre too.", "Densities of states are of both spins, and are converged to about 5%, except beside narrow peaks and in dips. Those at the Fermi level are averaged over about 0.1 eV, so beside a steep edge they take in its tail.", "The rest of the states lies in shells that aren't named, such as most elements' outer s, or in no orbital, as between the atoms. Most metals' empty p shells aren't projected on, so their neighbours' counts and shares take in part of that weight.", "These states are calculated without spin–orbit coupling, which would split Ir 5d and Pt 5d."], "caution": "The crystal's structure or ground state is in some doubt; see the notes after the results.", "values": {"filled_shells": {"Ir 5d": {"electrons_per_atom": 7.8, "centre_eV": -3.66, "lower_mark_eV": -7.0, "upper_mark_eV": -1.1}, "Pt 5d": {"electrons_per_atom": 8.8, "centre_eV": -4.17, "lower_mark_eV": -7.2, "upper_mark_eV": -1.4}, "B 2p": {"electrons_per_atom": 2.4, "centre_eV": -5.64, "lower_mark_eV": -8.2, "upper_mark_eV": -1.8}}, "states_at_the_fermi_level_per_eV_per_atom": 0.35, "mean_states_per_eV_per_atom_in_ranges_from_the_fermi_level": {"−1.5 to 0 eV": 0.55, "−0.3 to 0 eV": 0.36, "0 to 0.3 eV": 0.36, "0 to 1.5 eV": 0.32}, "shares_at_the_fermi_level_percent": {"Ir 5d": 44, "Pt 5d": 34, "B 2p": 10, "the rest": 12}, "states_at_the_fermi_level_per_eV_per_atom_of_its_element": {"Ir 5d": 0.47, "Pt 5d": 0.36, "B 2p": 0.1}}, "structure": {"cell": {"a": 4.752, "b": 2.834, "c": 5.682, "beta": 90.1}, "sites": [["Ir", "2e", 0.243, 0.25, 0.4973], ["Pt", "2e", 0.2451, 0.25, 0.9999], ["B", "2e", 0.5902, 0.25, 0.2588]], "relaxed_in": "r²SCAN", "starting_structure": "a calculated one from the Alexandria database"}, "ground_state": {"method": "r²SCAN", "program": "our DFT code", "energy_above_hull_meV_per_atom": 62, "magnetic_order": "none"}, "notes_on_the_results": {"notes": ["Within 1.5 eV of the Fermi level the density of states, per eV and atom and averaged over about 0.1 eV, is highest (0.85) at the lower end of that range. Within 1.5 eV of the Fermi level it is lowest (0.27) at +1.00 eV.", "The remaining notes are on the crystal's structure and ground state.", "The crystal lies 62 meV per atom above another structure of this formula, one from our own calculations in space group Fddd."]}, "run_times": {"this_property": ["Our DFT code, r²SCAN single point with density of states (6 atoms, 576 k-points, 3,864-point k-mesh for the density of states): 15 s on 16 vCPUs (AMD EPYC)."]}}